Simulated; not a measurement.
{"formula": "Zn2V3O8", "space_group": "P1", "property": "dielectric response", "method": {"name": "r²SCAN+U (U = 1 eV on V) finite displacements for the vibrations and the Born charges, by forces and Berry phases, and HSE06 perturbation theory for the electronic permittivity, at 0 K, in its magnetic order", "program": "dft", "known_error": "In our tests of this method on magnetic insulators in which HSE06 gave a value, most of them with a U, the electronic permittivity was typically 5% from the measured one (12 crystals, whose mean errors reached 10%), and the static one typically 7% (15, many measured at room temperature, whose mean errors reached 21%)."}, "notes": ["Perturbation theory here doesn't take r²SCAN with spin, so the electronic permittivity is HSE06's, on the same structure.", "The indices and the reflectance, at normal incidence, hold well below the gap and above the vibrations, and the polarisability is by Clausius and Mossotti's relation. A single permittivity is a mean over directions, and the single index and the reflectance follow from the mean electronic permittivity. The principal indices are listed lowest first, and the birefringence is their spread.", "Tensors have x along a and y in the plane of a and b, and a Born tensor is that of the atom at its site's listed position, with a row for each direction of the field. An element's sites are numbered in the structure's order.", "The listed frequencies are harmonic, at Γ and transverse, with each degenerate set given once. Stability away from Γ wasn't calculated.", "The static permittivity is for a cell that keeps its shape, so it leaves out any part from a piezoelectric strain.", "The remaining notes are on the crystal's structure and ground state.", "r²SCAN+U can choose the wrong magnetic order, or give one to a crystal that really has none.", "A U can give moments to a compound with one d electron that really has none, as it does the metal SrVO₃, and VO₂, whose ions really pair.", "With a U, an order of the d orbitals can distort a crystal far more than it really does."], "caution": "Some of these results are doubtful; see the notes after them.", "structure": {"cell": {"a": 4.987, "b": 5.876, "c": 5.894, "alpha": 60.18, "beta": 89.2, "gamma": 72.54}, "sites": [["Zn", "1a", 0, 0, 0], ["Zn", "1a", 0.2793, 0.2439, 0.3809], ["V", "1a", 0.1148, 0.644, 0.677], ["V", "1a", 0.6235, 0.6022, 0.9562], ["V", "1a", 0.6321, 0.6177, 0.4164], ["O", "1a", 0.392, 0.4197, 0.5555], ["O", "1a", 0.3928, 0.8435, 0.5782], ["O", "1a", 0.3993, 0.4041, 0.0271], ["O", "1a", 0.42, 0.8452, 0.0694], ["O", "1a", 0.8636, 0.4021, 0.2879], ["O", "1a", 0.8798, 0.8292, 0.3446], ["O", "1a", 0.8825, 0.4028, 0.7869], ["O", "1a", 0.8982, 0.8279, 0.8132]], "relaxed_in": "r²SCAN+U (U = 1 eV on V)", "starting_structure": "a calculated one from the Alexandria database"}, "values": {"static_permittivity": 24.1, "electronic_permittivity": 4.84, "ionic_permittivity": 19.3, "refractive_index": 2.2, "principal_refractive_indices": [1.941, 2.31, 2.326], "birefringence": 0.386, "reflectance_below_the_gap": 0.141, "electronic_polarisability_Å3_per_formula_unit": 18.9, "static_permittivity_tensor": [[40.8, -0.6, -5.0], [-0.6, 12.7, 6.4], [-5.0, 6.4, 18.8]], "electronic_permittivity_tensor": [[5.39, 0.14, -0.07], [0.14, 4.29, 0.73], [-0.07, 0.73, 4.83]], "born_charges_e": [{"site": "Zn1", "mean": 2.43, "tensor": [[2.15, -0.06, -0.21], [-0.04, 2.73, -0.26], [0.06, -0.16, 2.42]]}, {"site": "Zn2", "mean": 2.37, "tensor": [[2.41, 0.14, -0.11], [0.07, 2.59, -0.42], [0.02, -0.39, 2.12]]}, {"site": "V1", "mean": 5.0, "tensor": [[6.33, -1.39, 0.49], [0.07, 3.95, 1.83], [-0.48, 1.93, 4.71]]}, {"site": "V2", "mean": 4.41, "tensor": [[5.36, 0.87, -0.1], [0.26, 3.3, 1.33], [-0.01, 1.28, 4.57]]}, {"site": "V3", "mean": 4.81, "tensor": [[6.23, 1.34, -0.87], [0.49, 3.41, 1.24], [-0.21, 1.24, 4.78]]}, {"site": "O1", "mean": -2.6, "tensor": [[-3.77, -0.15, 0.96], [0.08, -2.23, -0.54], [1.09, -0.57, -1.79]]}, {"site": "O2", "mean": -2.36, "tensor": [[-2.6, -0.19, 0.23], [-0.17, -2.22, -0.06], [0.07, -0.13, -2.26]]}, {"site": "O3", "mean": -2.23, "tensor": [[-3.19, -0.75, -0.13], [-0.85, -1.36, -0.12], [-0.35, -0.11, -2.15]]}, {"site": "O4", "mean": -2.18, "tensor": [[-1.87, 0.37, -0.28], [0.45, -1.99, -0.73], [-0.38, -0.67, -2.67]]}, {"site": "O5", "mean": -2.25, "tensor": [[-2.22, 0.45, -0.54], [0.4, -1.94, -0.75], [-0.38, -0.74, -2.58]]}, {"site": "O6", "mean": -2.54, "tensor": [[-3.45, -0.81, -0.38], [-0.91, -1.41, -0.45], [-0.57, -0.24, -2.76]]}, {"site": "O7", "mean": -2.38, "tensor": [[-2.52, -0.13, 0.27], [-0.25, -2.27, -0.07], [0.17, -0.21, -2.35]]}, {"site": "O8", "mean": -2.48, "tensor": [[-2.86, 0.3, 0.66], [0.42, -2.57, -1.0], [0.98, -1.23, -2.02]]}], "infrared_active_frequencies_cm-1": [109, 119, 144, 157, 181, 185, 189, 226, 229, 248, 254, 272, 297, 324, 345, 368, 379, 389, 393, 404, 407, 436, 450, 458, 469, 478, 533, 562, 583, 612, 618, 645, 652, 677, 732, 768], "permittivity_that_each_adds": [1.83, 2.89, 0.06, 0.07, 0.86, 0.19, 0.38, 1.55, 0.12, 1.42, 1.12, 1.94, 1.14, 1.36, 0.35, 0.09, 0.29, 0.3, 0.69, 0.16, 0.54, 0.0, 0.26, 0.17, 0.06, 0.12, 0.32, 0.11, 0.12, 0.16, 0.2, 0.01, 0.26, 0.03, 0.05, 0.07], "other_optical_frequencies_cm-1": [], "highest_polar_longitudinal_frequency_cm-1": 831}, "ground_state": {"method": "r²SCAN+U", "program": "dft", "energy_above_hull_meV_per_atom": 30, "magnetic_order": "ferrimagnetic"}, "notes_on_the_results": {"notes": ["Of the 19.3 that the ions add to the mean permittivity, 2.89 comes from the vibration at 119 cm⁻¹ (kinetic energy 50% V and 41% Zn), 1.94 from that at 272 cm⁻¹ (70% O, 16% Zn and 14% V) and 1.83 from that at 109 cm⁻¹ (57% Zn and 36% V). The polar vibrations' mean frequency, weighted by what each adds and taken over inverse squares, is 187 cm⁻¹.", "The lowest optical vibration's kinetic energy is 57% Zn and 36% V, and the highest one's 86% O and 14% V.", "Where the gap without exact exchange is narrow or closed, as it is here, HSE06's electronic permittivity can be far off.", "For comparison, the crystal was relaxed again and calculated wholly in PBEsol, with a U of 2.4 eV on V. Its volume there is 0.6% smaller. That gives a mean electronic permittivity of 6.17 and a static one of 33.6, with the lowest vibration at 98 cm⁻¹. That relaxation, and any run in PBEsol with phonons or Berry phases, count in this record's times, but not in its values.", "The remaining notes are on the crystal's structure and ground state.", "The crystal's relaxation began in space group C2/m with 13 atoms in the primitive cell, and didn't keep that symmetry.", "Against the structure on which the magnetic orders were first compared, the lowest one's relaxation strains the crystal by up to 1.6% and shifts atoms by up to 0.14 Å."]}, "run_times": {"this_property": ["r²SCAN+U finite-difference Γ-point phonons with their ground state (13 atoms, 180 k-points, spin-polarised): 37 min on 16 vCPUs (AMD EPYC).", "r²SCAN+U single point with Berry-phase polarisation, 79 runs (13 atoms, 392 k-points, spin-polarised): 74 s to 2.7 min each on 16 vCPUs, summing to 2.5 h.", "HSE06 single point (13 atoms, 64 k-points, spin-polarised): 6.3 min on 16 vCPUs (AMD EPYC).", "HSE06 DFPT permittivity and Born charges with their ground state (13 atoms, 64 k-points, spin-polarised): 18 min on 32 vCPUs (AMD EPYC).", "PBEsol+U single point, 2 runs (26 atoms, 32 k-points, spin-polarised): 27 to 31 s each on 4 vCPUs (AMD EPYC).", "PBEsol+U single point, 2 runs (spin-polarised): 16 s (13 atoms, 288 k-points) and 59 s (26 atoms, 160 k-points) on 16 vCPUs (AMD EPYC).", "PBEsol+U search for the lowest filling of the orbitals (26 atoms, 12 k-points, spin-polarised, light settings): 4.3 min on 4 vCPUs (AMD EPYC).", "PBEsol+U relaxation, 2 runs (26 atoms, spin-polarised): 35 s (32 k-points, 8 steps) and 38 s (80 k-points, 2 steps) on 16 vCPUs (AMD EPYC).", "PBEsol+U single point with band energies, 3 runs (13 atoms, 288 k-points, spin-polarised): from 25 s (bands at 15 k-points) to 39 s (bands at 248 k-points) on 16 vCPUs (AMD EPYC), summing to 90 s.", "PBEsol+U DFPT Γ-point phonons, permittivity and Born charges with their ground state (13 atoms, 180 k-points, 360-point k-mesh for the field's response in a reduced basis, spin-polarised): 57 min on 16 vCPUs (AMD EPYC).", "Together these used 77 vCPU-hours."]}}